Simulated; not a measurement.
{"fragment": "TiCl2", "formula": "TiCl2", "face": "γ-TiAl(110)", "about": "Part of a network of reactions for the thermal atomic layer deposition of TiAl on itself. The slab was cut from the crystal at rev-vdW-DF2's lattice (a = 2.808, c = 4.064 Å), and is 8.4 Å thick, with its lowest 57% of atoms held and Al outermost. Its indices are those of the usual four-atom cell, whose a is √2 times that one. In rev-vdW-DF2 it had the lowest surface energy, by only 1 to 3%, of 8 endings of 5 low-index faces that aren't polar, each in its smallest cell, at chemical potentials midway between those of the film's equilibria with its two neighbouring solids. In rev-vdW-DF2's tests of this slab with Cl, CO and an adatom, a finer k-mesh than the energies' moved an energy of adsorption by up to 0.02 eV (1.3%), a wider cell (where the site was the same) by 0.02 eV (1.4%), and more held layers by 0.09 eV (6.0%), where the percentages are of those energies' mean size. The film is taken to be this form of the crystal, though it may grow in another, or be amorphous. The clean slab has no moment in rev-vdW-DF2, but r²SCAN+rVV10 has a magnetic state that is 5 meV an atom lower, which isn't used.", "method": "Plane-wave PAW DFT. rev-vdW-DF2 made the structures and vibrations, from starts that learned potentials proposed, and r²SCAN+rVV10, optB88-vdW and RPBE are single points on those structures. optB88-vdW is close kin to rev-vdW-DF2, so their agreement shows little, and RPBE has no dispersion, so it binds large fragments too weakly. A star marks what is adsorbed. Each fragment is alone in its cell on a clean face, where a film that grows is crowded and rough. Energies are electronic, with no zero-point energy unless they say so. The slab is Al48Ti36, with its lowest 48 atoms held, in a cell of 1.37 nm² by 25 Å, with a dipole correction. Its k-mesh is 2×2 shifted for structures and 3×3 for energies, which are extrapolated from a Gaussian smearing of 0.2 eV. Each energy had a search for lower electronic states. rev-vdW-DF2's also tested for a magnet, and the other methods have spin only where it found one. Free molecules and solids were relaxed in rev-vdW-DF2 too, in cells and meshes of their own, and each method has one cutoff for them and the slab. Atoms count as bonded within 1.22 times the sum of their covalent radii plus 0.1 Å, and hollows of different stacking aren't told apart. Wavenumbers are with the slab held still, so by the reduced mass the stretch of a bond to one of its atoms is too low, by up to about half where that atom is much the lighter.", "search": "The learned potential PET-MAD relaxed 112 starts, which were made by docking it at random sites. It then tried 64 changes to the lowest. Another learned potential relaxed 144 more starts. DFT relaxed 3 of the proposed structures.", "known_errors": ["Against 9 binding energies of H, O and small molecules on Ru, Rh and Ir, derived from measurements, the mean absolute error was 0.33 eV (29% of the mean size) in rev-vdW-DF2, 0.49 (43%) in r²SCAN+rVV10, 0.33 (29%) in optB88-vdW and 0.29 (25%) in RPBE. In rev-vdW-DF2, all of them were too strong. RPBE's error is mostly that of NH₃ and two alkanes, which it binds too weakly or not at all. In rev-vdW-DF2, 7 differences between them of over 0.2 eV (0.61 on average) were 25% off, and 100% had the right sign. So rev-vdW-DF2 missed our pass mark (0.2 eV and 25%, with differences under 50% off and 85% right in sign). Trends between faces are barely tested. No measured case had a halogen, a precursor or a large ligand, or was on Mo or a compound.", "In all 26 whole reactions that were checked against tabulated enthalpies (of metal halides, carbonyls and RuO₄), all four methods put the way from the gaseous precursor to the film too far uphill, by a mean 1.6 to 1.9 eV a molecule (47% to 57% of the mean size). Their spread doesn't show this error, and how it's shared among the steps is unknown.", "A random 75 early fragments were searched again, about three times as hard and from another seed. In rev-vdW-DF2 that found a state over 0.1 eV lower (3% of a mean formation energy) in 6 of them, by at most 0.8 eV. The larger ones among them had had about 50 to 65 starts on PET-MAD, where later ones have 112."], "formation_energy_eV": {"reaction": "Ti(solid) + 2 HCl(g) → TiCl2* + H2(g)", "rev-vdW-DF2": -3.77, "r²SCAN+rVV10": -4.02, "optB88-vdW": -3.93, "RPBE": -3.3, "range": "0.72 eV, 19% of their mean size (0.25 eV without RPBE)", "signs": "agree"}, "in_rev-vdW-DF2": {"bonded": "Ti to 4 Al and 1 Ti; Cl to 1 Al (×2)", "bonds_to_the_slab_Å": {"Ti1–Ti(s)": [2.62], "Ti1–Al(s)": [2.83, 2.83, 2.86, 2.86], "Cl2–Al(s)": [2.49], "Cl3–Al(s)": [2.49]}, "own_bonds_Å": {"Ti1–Cl2": 2.34, "Ti1–Cl3": 2.34}, "bader_charge_e": -0.5, "bader_charges_e": {"Ti1": 0.99, "Cl2": -0.75, "Cl3": -0.75}, "work_function_eV": {"clean": 4.29, "with_it": 4.45}, "d_band_centre_of_the_bonded_atoms_when_clean_eV": 1.13, "moment_of_the_cell_μB": 0.49, "largest_move_of_a_slab_atom_Å": 0.13, "wavenumbers_cm-1": "58 62 90 124 126 152 162 311 364", "poses_and_their_eV_above_it_on_the_structures_mesh": [["Ti to 4 Al and 1 Ti; Cl to 1 Al (×2)", 0.0], ["Ti to 4 Al and 1 Ti; Cl to 1 Al (×2)", 0.27]], "structure_Å": "Ti1 0.00 0.00 1.33; Cl2 1.50 -1.39 2.46; Cl3 -1.50 1.39 2.47; Ti(s) 0.00 0.00 -1.29; Al(s) 2.14 -1.41 0.06; Al(s) -2.09 -1.40 0.03; Al(s) 2.09 1.40 0.03; Al(s) -2.14 1.41 0.06"}, "doubts": ["Some of these results are doubtful; see the notes after them."], "notes_on_the_results": {"doubts": ["It has a moment, but r²SCAN+rVV10 would make the whole slab a magnet. So that method ran without spin, and its energy includes rev-vdW-DF2's change with spin, of -0.02 eV.", "It has a moment in RPBE that differs from rev-vdW-DF2's by over 2 μB, so that energy may include the slab's own magnetism."]}, "run_times": ["a search for a fragment's poses with the learned potential PET-MAD (87 atoms): 450 s on 16 vCPUs (Intel Xeon).", "relaxations with a learned potential, and not DFT (87 atoms): 18 s on one shared H100.", "rev-vdW-DF2 relaxation of a slab, 4 runs (84 to 87 atoms): 24 to 193 s each on 16 vCPUs (AMD EPYC).", "rev-vdW-DF2 single point on a slab, with a search for lower electronic states, 4 runs (84 to 87 atoms): 22 to 270 s each on 16 vCPUs (AMD EPYC).", "r²SCAN+rVV10 single point on a slab, with a search for lower electronic states, 2 runs (84 to 87 atoms): 85 to 117 s each on 16 vCPUs (AMD EPYC).", "optB88-vdW single point on a slab, with a search for lower electronic states, 2 runs (84 to 87 atoms): 35 to 473 s each on 16 vCPUs (AMD EPYC, Intel Xeon).", "RPBE single point on a slab, with a search for lower electronic states, 2 runs (84 to 87 atoms): 26 to 369 s each on 16 vCPUs (AMD EPYC).", "rev-vdW-DF2 force constants of an adsorbate by finite differences in the DFT code (87 atoms): 366 s on 16 vCPUs (AMD EPYC)."]}